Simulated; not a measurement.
{"formula": "YCo3Ge2", "space_group": "P6/mmm", "property": "optical response and colour of a metal", "method": {"name": "r²SCAN", "program": "dft", "known_error": "In our tests on 21 metals, its reflectance near 633 nm missed the measured one by 4 percentage points in the median, but by 19 to 28 in copper, TiN and AuAl₂, and in an earlier test by 38 in VN."}, "notes": ["The spectrum is that of independent particles, without local fields or spin–orbit coupling. The free electrons' damping isn't calculated, but taken as 0.1 eV. The transitions between bands are smeared by 0.1 eV, and their lifetimes, which would smooth peaks and dips, are left out.", "A reflectance is a flat surface's at normal incidence, and the colour is that of its mirror reflection in daylight. They and ε are means over polarisations. The film is free-standing and has that mean ε, and the sunlight is AM1.5G. The sphere is far smaller than the wavelength, and a value for a range is a mean over photon energy.", "The lowest plasmon is taken as the first energy at which ε₁ rises through zero with an ε₂ under 2, or under 5 if that zero is sharp. The strongest peak of energy loss can lie far higher. Over 8 eV ε₁ often grazes zero, so the plasmon can be many eV wide, and another zero could have counted. Its energy hasn't been tested against measurement.", "The remaining notes are on the crystal's structure and ground state.", "r²SCAN puts the magnetic metals Cr, Fe and Co too low in energy beside many of their compounds, so one that has been made can seem unstable, most of all where that element is among its competing phases."], "structure": {"cell": {"a": 5.253, "c": 3.59}, "sites": [["Y", "1a", 0, 0, 0], ["Co", "3g", 0.5, 0, 0.5], ["Ge", "2c", "1/3", "2/3", 0]], "relaxed_in": "r²SCAN", "starting_structure": "a calculated one from the Alexandria database"}, "values": {"unscreened_plasma_energy_of_free_electrons_eV": 4.35, "least_unscreened_plasma_energy_over_polarisations_eV": 2.45, "polarisation_of_plasmon_and_onset": "along c", "lowest_plasmon_eV": 17.75, "interband_onset_eV": null, "reflectance_percent": {"450 nm": 44, "550 nm": 44, "633 nm": 48, "650 nm": 49}, "permittivity_at_633_nm": {"ε1": -0.62, "ε2": 14}, "interband_ε2": {"0.5 eV": 51, "0.75 eV": 43, "1 eV": 31, "1.25 eV": 18, "1.5 eV": 18, "2 eV": 14, "3 eV": 11, "5 eV": 8.3}, "plasmonic_quality_−ε1/ε2_at_633_nm": 0.04, "colour_CIELAB": {"L*": 73, "a*": 2, "b*": 1, "C*": 2}, "sunlight_absorbed_by_an_opaque_piece_percent": 44, "daylight_through_a_10_nm_film_percent": 34, "width_of_hyperbolic_range_eV": 0.0, "absorption_of_a_small_sphere_in_water_um2_per_um3": {"400 to 700 nm": 18, "700 to 1350 nm": 6.2}, "mean_interband_ε2_from_800_to_2500_nm": 32}, "ground_state": {"method": "r²SCAN", "program": "dft", "energy_above_hull_meV_per_atom": 115, "magnetic_order": "none"}, "notes_on_the_results": {"notes": ["The free electrons' plasma energy is 4.35 eV (2.4 across c and 6.7 along c). The plasmon is given for light polarised along c, where the crystal conducts best. That polarisation's ε₁ first rises through zero at 3.43 eV, but with an ε₂ of 8.4 that is too damped to count as a plasmon. The lowest zero that is sharp, or has little loss, is the plasmon at 17.75 eV.", "Up to 8 eV, the mean ε₂ of the transitions between bands has a local peak of 12 at 4.3 eV. For light polarised along c, the ε₂ of the transitions between bands is already over 1 at 0.3 eV, the lowest energy that is looked at, so no onset is given. A clear window, in which it stays under 1 just above the plasmon, is looked for only where the plasmon lies under 5 eV.", "At 633 nm, depending on the polarisation, it reflects 45% across c and 54% along c, a contrast of 9 points.", "Between 0.5 and 5 eV, a small sphere of it in water absorbs with its most prominent peak at 3.52 eV, where its cross-section for each volume is 36 μm² per μm³ and ε is 1.2 + 7.1i. By 5 eV that cross-section has risen further, to 45. The sphere's plasmon needs ε₁ near −3.5 and a small ε₂.", "From 4.33 eV to 6.86 eV, ε₁ is negative for one polarisation and positive for another, and that is the widest of several such stretches. But to count as hyperbolic it has to be larger in size than ε₂ in both, and no such range is 0.05 eV wide. Within that stretch it comes nearest at 4.92 eV, where ε is 3.5 + 7.9i across c and −3.9 + 9.4i along c."]}, "run_times": {"this_property": ["r²SCAN single point with independent-particle optics (6 atoms, 768 k-points, 95 bands, k·p interpolation between the k-points): 1.9 min on 4 vCPUs (Intel Xeon)."]}}